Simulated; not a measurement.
{"formula": "Ba2Pt3SnO12", "space_group": "Cm", "property": "magnetic ground state among collinear orders", "method": {"name": "r²SCAN", "program": "dft", "known_error": "On oxides and halides that come out as metals without a U in our tests, it told rightly whether a magnet has a net moment or is an antiferromagnet in 25 of 44, and gave moments to 32 of 38 that have no magnetic order. Its competing phases and elements may have used any of our builds. Put on one zero, their energies agreed within 0.13 meV per atom in nine of ten, but about one magnetic run in fifty ended in another state."}, "notes": ["The moments are spins alone, and a site's is that within a sphere whose radius is about 0.4 of its atom's shortest bond.", "A label such as Pt1 counts that element's sites, in the structure's order.", "The values with spin–orbit coupling rest on a further run, with no atom moved and the spins started along c. All the others leave it out.", "Without a U, r²SCAN can turn an insulating oxide or halide with moments into a metal.", "The magnetic orders were compared without spin–orbit coupling, which is strong on Pt, and can change which is lowest.", "r²SCAN can give a metal moments that are too large, or that the real one lacks, and can choose the wrong order."], "caution": "Some of these results are doubtful; see the notes after them.", "values": {"magnetic_order": "ferromagnetic", "kind_of_order_is_decided_in_this_method": false, "net_moment_μB_per_formula_unit": 4.0, "magnetisation_T": 0.18, "site_moments_μB": {"Pt1": 0.39, "Pt2": 0.39, "O8": 0.28, "O5": 0.18, "O1": 0.13, "O4": 0.3, "O6": 0.15, "O7": 0.12, "O2": 0.14, "O3": 0.2}, "spin_polarisation_at_fermi_level_percent": -99, "whole_band_gap_of_the_insulating_spin_eV": 2.62, "with_spin_orbit": {"sizes_of_spin_moments_μB": {"Pt": 0.33, "O": {"from": 0.1, "to": 0.24}}, "net_spin_moment_μB_per_formula_unit": 3.42}, "without_it_on_the_same_k_points": {"sizes_of_spin_moments_μB": {"Pt": 0.39, "O": {"from": 0.12, "to": 0.3}}, "net_spin_moment_μB_per_formula_unit": 4.0}, "list_of_orders": [{"order": "parallel spins", "energy_meV_per_magnetic_atom": 0}, {"order": "spins opposed in none of the Pt–Pt pairs at 3.55 Å and all at 6.21 Å", "energy_meV_per_magnetic_atom": 5.9}, {"order": "spins opposed in 1/3 of the Pt–Pt pairs at 3.55 Å and 1/3 at 6.21 Å", "energy_meV_per_magnetic_atom": 9.1}, {"order": "spins opposed in 1/3 of the Pt–Pt pairs at 3.55 Å and 1/6 at 6.21 Å", "energy_meV_per_magnetic_atom": 11.9}]}, "structure": {"cell": {"a": 12.334, "b": 7.1, "c": 7.151, "beta": 124.59}, "sites": [["Ba", "2a", 0, 0, 0], ["Ba", "2a", 0.2401, 0, 0.7241], ["Pt", "2a", 0.5878, 0, 0.3699], ["Pt", "4b", 0.337, 0.2507, 0.3651], ["Sn", "2a", 0.5903, 0, 0.8674], ["O", "2a", 0.2633, 0, 0.3264], ["O", "2a", 0.5025, 0, 0.041], ["O", "2a", 0.6801, 0, 0.7004], ["O", "2a", 0.9104, 0, 0.4088], ["O", "4b", 0.2016, 0.2887, 0.4216], ["O", "4b", 0.2097, 0.2703, 0.0338], ["O", "4b", 0.4539, 0.2142, 0.6963], ["O", "4b", 0.4725, 0.2105, 0.3116]], "relaxed_in": "r²SCAN", "starting_structure": "a calculated one from the Alexandria database"}, "ground_state": {"method": "r²SCAN", "program": "dft", "energy_above_hull_meV_per_atom": 121}, "notes_on_the_results": {"notes": ["By their coarse meshes of k-points, the list's energies can be several meV off.", "The polarisation is averaged over about 0.1 eV, and is negative since it favours the minority spin.", "The crystal's relaxation began in space group R-3m with 18 atoms in the primitive cell, and didn't keep that symmetry.", "The magnetic order is undecided, since the lowest states are too close to rank with confidence. One of them has opposed spins and no net moment, and the values are for another.", "This is the lowest state found from eight collinear starts. The list's distances and energies, per Pt, are from rougher runs with fewer k-points, on the structure to which parallel spins first relaxed. With the two compared states relaxed and with the full k-points, the best other state (spins opposed in 1/3 of the pairs at 3.55 Å and 1/3 at 6.21 Å) lies 0.7 meV per Pt higher. The list leaves out further states, from +38 up.", "Parallel spins gain 7.4 meV per Pt by a distortion that changes the crystal's symmetry, to which an opposed order led, and the comparison allows for that.", "It is a half-metal, with its gap in the majority spin.", "Spin–orbit coupling takes the ground state's density of states at the Fermi level from 0.26 to 0.35 per eV per atom."]}}